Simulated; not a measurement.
{"material": "amorphous In₇₃Ga₁₀Zn₉Sn₈ oxide", "family": "amorphous oxide semiconductors", "design": {"base": "In", "second": "Ga", "second_percent": 10, "third": "Sn", "third_percent": 8, "fourth": "Zn", "fourth_percent": 9}, "nominal_atomic_percent": {"Ga": 4.01, "In": 29.26, "O": 59.92, "Sn": 3.21, "Zn": 3.61}, "method": "One cell of this glass, which learned potentials quenched from the melt and DFT then relaxed. One cell's values scatter about the glass's. Springs kept the hot anions from pairing. So fast a quench leaves more disorder than a real glass has, and the composition may really crystallise or unmix. VASP then calculated the cells in r²SCAN+rVV10 at one k-point, without spin. A cell counts as relaxed if no force is over 0.15 eV/Å. A learned potential proposes how the ions follow a strain or a field, and directions in which it slides are pinned. That can leave one cell's modulus a fifth too high. The moduli are Voigt's averages, an upper bound. Neighbours are counted within 1.32 times the cation's usual distance to its three nearest anions, and their means are over the cations. The mean bond length averages each kind of bond's median. The formation energy is from the elements' crystals and molecules, whose runs had their own cutoff and k-meshes, with no correction. The electrons' responses are plain r²SCAN's. ε∞ is from our DFT code, by perturbation theory on a 3×3×3 mesh, with the cells as VASP had relaxed them. The ions' part of κ is VASP's, with Born charges from a finite field at one k-point. The spectrum is VASP's, of independent electrons on a 3×3×3 mesh, with the empty bands raised by HSE06's shift. Tauc's line is fitted where α is 30,000 to 200,000 per cm, and no gap is given where it ends well below the cells' lowest transitions. The index is at 633 nm, from our DFT code's ε∞, with that spectrum's dispersion.", "check_against_measurements": {"summary": "Against measurements on dense films and bulk glasses of oxides and oxynitrides, this method's mean error, and its root-mean-square error in a change, were: density 1% low and 5% (45 cases); Young's modulus 18% low and 21% (29 cases); index 1% high and 3% (34 cases); dielectric constant κ 3% low and 37% (76 cases); Tauc gap 13% low and 23% (31 cases, and 1 with no value). Over amorphous materials of all sorts, they were 1% high and 2% for 50 bond lengths, and 1% high and 13% for 53 coordination numbers. No formation energy or thermal conductivity was compared. Those cases had ε∞ from VASP's finite field at one k-point, so the index and κ with our DFT code's ε∞ haven't been compared with measurements.", "properties": {"density": {"bar": "met", "least_change_taken_as_resolved": "12%"}, "Young's modulus": {"bar": "missed, with an error in a change of 21% (23% among films), against a bar of 11% and 64% for predicting no change", "least_change_taken_as_resolved": "26%"}, "refractive index": {"bar": "missed, with an error in a change of 4.1% among films, against a bar of 3.5% and 19% for predicting no change", "least_change_taken_as_resolved": "7%"}, "dielectric constant κ": {"bar": "missed, with an error in a change of 37% (45% among films), against a bar of 15% and 90% for predicting no change", "least_change_taken_as_resolved": "57%"}, "mean bond length": {"bar": "missed, with an error in a change of 2.7% among films, against a bar of 2% and 22% for predicting no change", "least_change_taken_as_resolved": "4%"}, "mean coordination number": {"bar": "missed, with an error in a change of 13% (15% among films), against a bar of 10% and 69% for predicting no change", "least_change_taken_as_resolved": "17%"}}}, "atoms_in_the_cell": {"Ga": 4, "In": 30, "O": 62, "Sn": 4, "Zn": 3}, "density_g_per_cm3": 6.703, "youngs_modulus_gpa": 112.867, "mean_coordination": 5.439, "mean_bond_length_angstrom": 2.124, "formation_energy_ev_per_atom": -1.792, "static_dielectric_constant": 16.295, "refractive_index": 2.173, "bulk_modulus_gpa": 108.511, "shear_modulus_gpa": 42.538, "electronic_dielectric_constant": 4.438, "hse06_gap_between_levels_at_gamma_ev": 2.292, "failures": [], "structure_from_the_learned_potential": {"cubic_cell_side_angstrom": 11.036, "positions_angstrom": {"Ga": [[8.978, 4.016, 1.62], [3.888, 1.004, 3.319], [8.503, 6.767, 1.691], [2.145, 5.345, 1.612]], "In": [[6.997, 9.458, 2.318], [6.808, 4.387, 7.08], [1.194, 1.967, 7.948], [9.02, 0.95, 2.645], [5.422, 1.863, 8.628], [3.432, 2.566, 0.397], [1.881, 7.848, 10.192], [9.419, 2.837, 5.327], [9.317, 7.806, 9.826], [1.526, 4.617, 5.774], [5.569, 8.004, 9.962], [0.367, 0.984, 10.868], [3.67, 10.221, 0.686], [9.644, 6.467, 7.0], [6.801, 4.672, 10.625], [7.416, 5.964, 4.5], [10.617, 6.129, 3.934], [0.87, 2.575, 3.079], [2.248, 8.194, 3.061], [0.647, 4.785, 9.694], [7.625, 10.456, 8.465], [6.333, 1.536, 0.46], [4.985, 7.148, 1.801], [3.423, 10.403, 8.144], [8.705, 9.25, 5.127], [6.69, 0.749, 5.633], [4.025, 5.321, 4.194], [8.942, 2.34, 8.685], [2.123, 7.678, 6.63], [4.526, 9.415, 4.803]], "O": [[6.565, 9.74, 4.47], [4.99, 6.26, 8.766], [10.226, 7.315, 2.296], [4.583, 0.744, 10.6], [7.344, 8.515, 9.108], [10.715, 9.511, 5.675], [1.599, 9.023, 8.077], [7.802, 4.152, 8.916], [1.192, 6.058, 0.242], [3.351, 5.962, 6.231], [4.7, 0.943, 5.024], [3.711, 9.077, 9.786], [0.023, 4.003, 4.431], [8.244, 10.719, 6.454], [10.001, 0.052, 0.958], [3.382, 1.461, 7.775], [8.672, 4.727, 5.996], [7.029, 7.261, 2.786], [4.015, 10.262, 2.85], [10.116, 2.649, 1.836], [9.734, 8.479, 7.872], [7.806, 2.045, 4.17], [8.984, 9.812, 3.107], [8.755, 5.419, 0.422], [9.042, 7.221, 5.071], [0.797, 9.684, 2.8], [1.9, 3.531, 1.615], [0.046, 8.731, 10.726], [10.099, 6.005, 8.967], [7.268, 3.319, 1.354], [6.138, 6.466, 0.222], [2.313, 9.161, 4.949], [10.532, 1.19, 4.153], [2.2, 0.847, 0.868], [5.633, 10.961, 7.758], [2.719, 3.984, 10.032], [4.778, 3.704, 7.445], [2.074, 6.417, 8.643], [10.312, 2.549, 7.128], [0.487, 6.432, 5.925], [3.959, 5.347, 2.031], [1.662, 6.146, 3.308], [5.333, 3.187, 10.377], [2.136, 1.12, 3.87], [5.535, 9.031, 0.879], [9.63, 0.15, 8.785], [7.121, 2.288, 7.038], [4.13, 8.763, 6.79], [1.716, 3.971, 7.688], [5.937, 4.491, 4.323], [1.151, 0.372, 6.536], [7.133, 0.438, 1.934], [4.264, 7.492, 3.794], [1.269, 0.256, 9.15], [10.883, 2.771, 9.787], [8.525, 8.414, 0.701], [2.996, 3.555, 4.777], [7.343, 1.251, 9.652], [8.848, 5.18, 3.073], [4.743, 2.175, 2.192], [2.923, 8.162, 1.099], [6.646, 6.381, 6.405]], "Sn": [[3.486, 4.948, 8.43], [0.894, 10.726, 4.632], [10.309, 9.195, 1.549], [10.977, 10.137, 7.699]], "Zn": [[3.816, 2.376, 6.087], [6.325, 3.045, 3.118], [5.108, 7.166, 7.028]]}}, "structure_relaxed_by_dft": {"cubic_cell_side_angstrom": 11.009, "positions_angstrom": {"Ga": [[8.959, 4.012, 1.596], [3.874, 0.995, 3.296], [8.469, 6.751, 1.683], [2.144, 5.334, 1.603]], "In": [[6.961, 9.445, 2.329], [6.794, 4.391, 7.059], [1.204, 1.962, 7.933], [8.98, 0.958, 2.638], [5.419, 1.86, 8.587], [3.405, 2.553, 0.379], [1.862, 7.825, 10.165], [9.375, 2.818, 5.325], [9.288, 7.767, 9.816], [1.497, 4.593, 5.75], [5.549, 7.983, 9.934], [0.355, 0.948, 10.821], [3.656, 10.189, 0.676], [9.607, 6.457, 6.979], [6.769, 4.671, 10.586], [7.39, 5.964, 4.491], [10.584, 6.112, 3.923], [0.863, 2.562, 3.065], [2.245, 8.173, 3.062], [0.64, 4.762, 9.676], [7.634, 10.427, 8.45], [6.302, 1.539, 0.448], [4.97, 7.137, 1.803], [3.394, 10.392, 8.148], [8.684, 9.232, 5.128], [6.68, 0.737, 5.643], [4.01, 5.315, 4.19], [8.929, 2.347, 8.664], [2.113, 7.655, 6.62], [4.508, 9.409, 4.821]], "O": [[6.552, 9.721, 4.495], [5.0, 6.224, 8.754], [10.208, 7.294, 2.287], [4.558, 0.733, 10.539], [7.325, 8.494, 9.099], [10.7, 9.46, 5.665], [1.565, 8.978, 8.078], [7.791, 4.154, 8.891], [1.163, 6.045, 0.246], [3.36, 5.942, 6.226], [4.701, 0.943, 4.996], [3.694, 9.047, 9.761], [11.007, 3.99, 4.405], [8.285, 10.727, 6.454], [9.969, 0.058, 0.969], [3.388, 1.46, 7.736], [8.655, 4.725, 5.976], [6.996, 7.261, 2.792], [4.023, 10.217, 2.841], [10.097, 2.641, 1.819], [9.673, 8.466, 7.855], [7.772, 2.034, 4.156], [8.952, 9.796, 3.108], [8.745, 5.422, 0.386], [9.026, 7.208, 5.045], [0.793, 9.656, 2.799], [1.893, 3.517, 1.602], [0.043, 8.728, 10.703], [10.101, 5.999, 8.935], [7.243, 3.318, 1.339], [6.14, 6.462, 0.235], [2.31, 9.145, 4.949], [10.497, 1.18, 4.146], [2.187, 0.824, 0.881], [5.656, 10.935, 7.7], [2.703, 3.971, 10.001], [4.783, 3.691, 7.404], [2.084, 6.396, 8.624], [10.305, 2.547, 7.109], [0.482, 6.416, 5.915], [3.966, 5.322, 2.024], [1.663, 6.119, 3.312], [5.306, 3.185, 10.332], [2.128, 1.113, 3.87], [5.52, 9.022, 0.868], [9.649, 0.154, 8.81], [7.154, 2.297, 7.01], [4.107, 8.753, 6.806], [1.723, 3.957, 7.657], [5.919, 4.478, 4.341], [1.15, 0.365, 6.529], [7.101, 0.439, 1.92], [4.255, 7.476, 3.803], [1.332, 0.254, 9.137], [10.857, 2.758, 9.77], [8.495, 8.407, 0.699], [2.971, 3.55, 4.736], [7.338, 1.247, 9.632], [8.805, 5.178, 3.05], [4.725, 2.171, 2.162], [2.921, 8.113, 1.099], [6.659, 6.399, 6.408]], "Sn": [[3.485, 4.928, 8.396], [0.883, 10.697, 4.625], [10.274, 9.176, 1.554], [10.94, 10.1, 7.675]], "Zn": [[3.805, 2.377, 6.042], [6.298, 3.04, 3.112], [5.089, 7.149, 7.007]]}}, "run_times": ["r²SCAN response to a field in our DFT code, 4 runs (102 to 103 atoms): 33 to 35 s each on one H100."]}